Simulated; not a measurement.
{"subject": "A step of wet etching: the Si–O bond of Si(OH)₃–OSiH₃, attacked in water by acetic acid, with 3 further water molecules", "context": "The cluster is a free molecule that stands for one site of SiO₂, with no lattice to hold it. The etchant is met in etchants and developers with acetic acid. Clusters and etchants are crossed systematically, so this needn't be a workable etch, and one step's rate isn't a film's etch rate.", "cluster_smiles": "O[Si:1](O)(O)[O:2][SiH3]", "etchant_smiles": "[OH:3]C(C)=O", "numbered_atoms": "1 is the centre, 2 leaves it, and 3 or an atom like it attacks. Protons on N, O, S and halogens are free to move, so the names are of the starting forms.", "total_charge": 0, "method": {"search": "A learned potential (OrbMol-v2), with a correction for the solvent that we fitted to DFT, searched at random for the complexes, intermediates and saddles, with protons passing directly or by way of the other molecules. It kept only paths on which the named etchant breaks the named bond, though a water may bind the centre too, and which leave the cluster's other bonds whole. So an attack by another of the molecules, on another bond or on a capping group may be faster. Most of that search ran on a quicker network that we taught to copy the potential, which then refined the lowest. All structures are closed shells, so no path by way of radicals, or of the solid's own electrons and holes, was searched.", "structures_and_vibrations": "B3LYP-D4 in PySCF, in a C-PCM continuum of water with SMD's radii (but at least 2 Å for metals), then converged the lowest candidates, followed each saddle downhill to both its ends by relaxations in short steps, and gave the vibrations, by differences of its forces. Its basis is def2-SVP on H to F, and def2-TZVP on heavier atoms without the main groups' f functions, with diffuse functions on N, chalcogens and halogens. Every structure, vibration and energy here is from DFT or beyond. ", "energies": "Final energies are single points by PySCF, in the def2-TZVPD basis with density fitting, in SMD's continuum of water at 25 °C, with SMD18's radii for Br and I and at least 2 Å for each metal. Elements past Kr have def2's scalar-relativistic core potentials, and there is no other relativity, no spin–orbit coupling and no counterpoise correction. The second continuum is C-PCM, with 1.2 times the van der Waals radii (1.32 Å for H, and at least 2.4 Å for metals) and no surface tensions. The values in a vacuum are on the same structures. There most ions with two or more negative charges don't bind their last electrons, which only the basis holds in. CCSD(T) is a composite estimate of its basis limit in a vacuum, with ωB97M-V's solvation energy added: Hartree–Fock in quadruple zeta, MP2's correlation extrapolated from triple and quadruple zeta (both by PySCF), and Psi4's DLPNO-CCSD(T) less its local MP2 in triple zeta, with its normal cut-offs, but for a tight one on pairs and looser ones on triples. The bases are jun-cc-pV(n+d)Z for H, B to F and Al to Cl, cc-pwCVnZ for the d block, and aug-cc-pwCVnZ less its highest diffuse shell for the heavier p block, with core potentials from Cu on. The d block's outer cores and the heavier p block's d shells are correlated, and other cores are frozen. On 14 small reactions of ours, the local approximation was 0.014 eV (0.6% of their mean size) from canonical CCSD(T) on average, and at most 0.04 eV (3%), and bound every complex a little too weakly.", "charges_and_bond_orders": "Charges, Wiberg's bond orders (both in intrinsic atomic orbitals) and frontier levels are ωB97M-V's in SMD. Atoms are numbered by their lines in that point's own structure, and angles are in degrees.", "free_energies": "A free energy adds to each method's energy the zero-point and thermal terms of a rigid rotor and harmonic oscillator, with Grimme's free-rotor entropy for soft modes, at 1 mol/L. Each state is the lowest arrangement that was found for it, with no symmetry number or entropy of conformers, so values are for one bond. Changes of conformer and of hydrogen bonds, the moves of protons away from an intermediate's centre or within the reactants' and products' complexes, and a metal's uptake of water are all taken to be fast.", "barriers_and_rates": "The barrier is the largest rise in free energy along the path, from the separate reactants, their complex, or any intermediate that is reached before that rise's top. B3LYP-D4, with estimated thermal terms, judges which minima off the path are so reached. But where such a minimum seemed deep enough to raise the barrier, and its way in lay within about 30 kJ/mol of that top, ωB97M-V at 25 °C settles it for all methods. Every method's barrier is along the path that is lowest by ωB97M-V, which needn't be its own lowest. Rates are Eyring's, with no tunnelling or recrossing. The continuum is that of pure water at 25 °C at every temperature, which is a rough stand-in for a hot or concentrated bath, and its own entropy is counted in the energy. Bringing molecules together costs a gas's entropy here, so a barrier from the separate reactants probably grows too fast with temperature, by roughly 15 kJ/mol in 100 K, and these rates give no reliable activation energy."}, "known_errors": "These calculations missed their check against measurements, in every method. On 31 measured rates of molecules in water, ωB97M-V's barriers are 13 kJ/mol (17%) off on average, which is over a hundredfold in rate. It orders 49 of 53 clearly different pairs of molecules' rates rightly, but its differences are about as far off as the measured ones are large. Against 19 etch rates of Si, Ge and their compounds, each taken as one site's barrier, it's 27 kJ/mol (30%) off, and orders only 16 of 21 clear pairs rightly, so it doesn't predict selectivities. Its 22 activation energies are 30 kJ/mol (51%) too low on average. No molecule tested an oxidation, fluoride's attack on Si, or any bond of Si or Ge but Si–O, and nothing tested HfO₂, ZrO₂, a low-k film or any III–V compound but AlN. For Si–O bonds, ωB97M-V's barriers are 13 kJ/mol (19%) too high on average for four methylsiloxanes with H₃O⁺ and OH⁻, but 30 (30%) too low against six etch rates of silica. In our own tests, three new searches in place of the one, with an earlier and less thorough way of following them up, moved 102 barriers by 4 kJ/mol (6%) on average, 13 of them by over 10, and by at most 26. Converging and vibrating the structures again in a triple-zeta basis on every atom moved 21 smaller cases' barriers by 1.2 kJ/mol (1.4%) on average, and by at most 4. The forces leave out the grid's response. Adding it, on a finer grid, moved 34 structures' free energies by 0.3 kJ/mol on average (0.4% of a typical barrier), and by at most 3.", "separate_reactants": {"about": "The zero of every level is the cluster alone at 1 mol/L, and the etchant together with its waters at 1 mol/L, each in the continuum.", "cluster": {"centre": "Si2", "centre's_charge": 1.97, "centre's_neighbours": [{"atoms": "Si2–O5", "group": "O(Si), which leaves", "length_ang": 1.618, "bond_order": 0.72, "charge": -1.03, "hydrogen_bonds_accepted": 0}, {"atoms": "Si2–O1", "group": "OH", "length_ang": 1.633, "bond_order": 0.75, "charge": -0.91, "hydrogen_bonds_accepted": 0, "angle_from_the_leaving_atom": 112}, {"atoms": "Si2–O3", "group": "OH", "length_ang": 1.638, "bond_order": 0.75, "charge": -0.92, "hydrogen_bonds_accepted": 0, "angle_from_the_leaving_atom": 105}, {"atoms": "Si2–O4", "group": "OH", "length_ang": 1.633, "bond_order": 0.75, "charge": -0.91, "hydrogen_bonds_accepted": 0, "angle_from_the_leaving_atom": 112}], "highest_filled_eV": -11.136, "lowest_empty_eV": 0.59}, "etchant_with_its_waters": {"molecules": "C₂H₄O₂ + 3 H₂O", "highest_filled_eV": -10.681}}, "mechanism": "associative: the centre takes a new group, and the bond breaks afterwards", "lowest_path_found": [{"point": "the reactants' complex", "molecules": "Si₂H₆O₄ + C₂H₄O₂ + 3 H₂O", "free_energy_at_25_C_kJ_per_mol": {"ωB97M-V": 15.1, "PBE0-D3(BJ)": 10.8, "r²SCAN-D4": 9.9, "LC-ωPBE-D3(BJ)": 17.3, "ωB97M-V in C-PCM": 16.9}, "energy_without_thermal_terms_by_ωB97M-V_kJ_per_mol": -46.8, "centre": "Si2", "centre's_charge": 1.94, "centre's_neighbours": [{"atoms": "Si2–O5", "group": "O(Si), which leaves", "length_ang": 1.622, "bond_order": 0.72, "charge": -1.02, "hydrogen_bonds_accepted": 0}, {"atoms": "Si2–O1", "group": "OH", "length_ang": 1.632, "bond_order": 0.76, "charge": -0.94, "hydrogen_bonds_accepted": 0, "angle_from_the_leaving_atom": 108}, {"atoms": "Si2–O3", "group": "OH", "length_ang": 1.646, "bond_order": 0.71, "charge": -0.9, "hydrogen_bonds_accepted": 1, "angle_from_the_leaving_atom": 112}, {"atoms": "Si2–O4", "group": "OH", "length_ang": 1.627, "bond_order": 0.78, "charge": -0.94, "hydrogen_bonds_accepted": 0, "angle_from_the_leaving_atom": 105}]}, {"point": "saddle 1", "what": "Between the two ends of its descents, Si2–O10 forms.", "unstable_mode_per_cm": "115i", "that_mode_mostly_changes": ["Si2–O10"], "free_energy_at_25_C_kJ_per_mol": {"ωB97M-V": 79.2, "PBE0-D3(BJ)": 73.5, "r²SCAN-D4": 67.1, "LC-ωPBE-D3(BJ)": 80.1, "ωB97M-V in C-PCM": 88.0}, "energy_without_thermal_terms_by_ωB97M-V_kJ_per_mol": 4.1, "centre": "Si2", "centre's_charge": 1.88, "centre's_neighbours": [{"atoms": "Si2–O5", "group": "O(Si), which leaves", "length_ang": 1.698, "bond_order": 0.6, "charge": -1.0, "hydrogen_bonds_accepted": 1}, {"atoms": "Si2–O1", "group": "OH", "length_ang": 1.649, "bond_order": 0.74, "charge": -0.9, "hydrogen_bonds_accepted": 0, "angle_from_the_leaving_atom": 97}, {"atoms": "Si2–O3", "group": "OH", "length_ang": 1.643, "bond_order": 0.75, "charge": -0.91, "hydrogen_bonds_accepted": 1, "angle_from_the_leaving_atom": 98}, {"atoms": "Si2–O4", "group": "OH", "length_ang": 1.662, "bond_order": 0.7, "charge": -0.88, "hydrogen_bonds_accepted": 1, "angle_from_the_leaving_atom": 97}, {"atoms": "Si2–O10", "group": "O(C)", "length_ang": 2.26, "bond_order": 0.24, "charge": -0.68, "hydrogen_bonds_accepted": 0, "angle_from_the_leaving_atom": 175}]}, {"point": "intermediate 1", "what": "an adduct", "molecules": "Si₂C₂H₉O₆⁻ + H₃O⁺ + 2 H₂O", "free_energy_at_25_C_kJ_per_mol": {"ωB97M-V": 74.1, "PBE0-D3(BJ)": 68.1, "r²SCAN-D4": 61.5, "LC-ωPBE-D3(BJ)": 73.3, "ωB97M-V in C-PCM": 80.2}, "energy_without_thermal_terms_by_ωB97M-V_kJ_per_mol": -3.3, "centre": "Si2", "centre's_charge": 1.86, "centre's_neighbours": [{"atoms": "Si2–O5", "group": "O(Si), which leaves", "length_ang": 1.745, "bond_order": 0.54, "charge": -0.99, "hydrogen_bonds_accepted": 1}, {"atoms": "Si2–O1", "group": "OH", "length_ang": 1.665, "bond_order": 0.71, "charge": -0.9, "hydrogen_bonds_accepted": 0, "angle_from_the_leaving_atom": 91}, {"atoms": "Si2–O3", "group": "OH", "length_ang": 1.663, "bond_order": 0.71, "charge": -0.9, "hydrogen_bonds_accepted": 1, "angle_from_the_leaving_atom": 93}, {"atoms": "Si2–O4", "group": "OH", "length_ang": 1.68, "bond_order": 0.68, "charge": -0.88, "hydrogen_bonds_accepted": 1, "angle_from_the_leaving_atom": 92}, {"atoms": "Si2–O10", "group": "O(C)", "length_ang": 1.95, "bond_order": 0.4, "charge": -0.66, "hydrogen_bonds_accepted": 0, "angle_from_the_leaving_atom": 176}]}, {"point": "saddle 2", "what": "Between the two ends of its descents, Si2–O5 breaks and H24 moves from O11 to O5.", "unstable_mode_per_cm": "136i", "that_mode_mostly_changes": ["Si2–O5"], "free_energy_at_25_C_kJ_per_mol": {"ωB97M-V": 71.9, "PBE0-D3(BJ)": 79.9, "r²SCAN-D4": 73.5, "LC-ωPBE-D3(BJ)": 77.2, "ωB97M-V in C-PCM": 75.4}, "energy_without_thermal_terms_by_ωB97M-V_kJ_per_mol": 17.7, "note": "By ωB97M-V, with the thermal terms, it lies under a neighbouring minimum, and so is no barrier from that side.", "centre": "Si2", "centre's_charge": 1.9, "centre's_neighbours": [{"atoms": "Si2–O5", "group": "OH(Si), which leaves", "length_ang": 2.29, "bond_order": 0.2, "charge": -0.88, "hydrogen_bonds_accepted": 0}, {"atoms": "Si2–O1", "group": "OH", "length_ang": 1.64, "bond_order": 0.75, "charge": -0.9, "hydrogen_bonds_accepted": 0, "angle_from_the_leaving_atom": 82}, {"atoms": "Si2–O3", "group": "OH", "length_ang": 1.639, "bond_order": 0.75, "charge": -0.9, "hydrogen_bonds_accepted": 0, "angle_from_the_leaving_atom": 83}, {"atoms": "Si2–O4", "group": "OH", "length_ang": 1.64, "bond_order": 0.74, "charge": -0.9, "hydrogen_bonds_accepted": 0, "angle_from_the_leaving_atom": 81}, {"atoms": "Si2–O10", "group": "O(C)", "length_ang": 1.721, "bond_order": 0.56, "charge": -0.68, "hydrogen_bonds_accepted": 0, "angle_from_the_leaving_atom": 179}], "other_changing_bonds": [{"atoms": "O5–H24", "length_ang": 1.023, "bond_order": 0.66}, {"atoms": "O11–H24", "length_ang": 1.555, "bond_order": 0.18}]}, {"point": "the products' complex", "molecules": "SiC₂H₆O₅ + SiH₄O + 3 H₂O", "free_energy_at_25_C_kJ_per_mol": {"ωB97M-V": 50.9, "PBE0-D3(BJ)": 45.1, "r²SCAN-D4": 45.3, "LC-ωPBE-D3(BJ)": 51.4, "ωB97M-V in C-PCM": 53.1}, "energy_without_thermal_terms_by_ωB97M-V_kJ_per_mol": -11.2, "centre": "Si2", "centre's_charge": 1.95, "centre's_neighbours": [{"atoms": "Si2–O5", "group": "OH(Si), which leaves", "length_ang": 3.627, "bond_order": 0, "charge": -0.9, "hydrogen_bonds_accepted": 1}, {"atoms": "Si2–O1", "group": "OH", "length_ang": 1.612, "bond_order": 0.81, "charge": -0.94, "hydrogen_bonds_accepted": 0}, {"atoms": "Si2–O3", "group": "OH", "length_ang": 1.627, "bond_order": 0.76, "charge": -0.91, "hydrogen_bonds_accepted": 0}, {"atoms": "Si2–O4", "group": "OH", "length_ang": 1.616, "bond_order": 0.79, "charge": -0.93, "hydrogen_bonds_accepted": 0}, {"atoms": "Si2–O10", "group": "O(C)", "length_ang": 1.687, "bond_order": 0.6, "charge": -0.69, "hydrogen_bonds_accepted": 0}]}], "barrier": {"at_25_C_kJ_per_mol": {"ωB97M-V": 79.2, "PBE0-D3(BJ)": 79.9, "r²SCAN-D4": 73.5, "LC-ωPBE-D3(BJ)": 80.1, "ωB97M-V in C-PCM": 88.0}, "range_over_the_methods_kJ_per_mol": 14.5, "that_range_as_percent_of_ωB97M-V's_barrier": 18, "by_ωB97M-V_it_runs": "from the separate reactants to saddle 1", "its_parts_by_ωB97M-V_kJ_per_mol": {"energy_in_a_vacuum": 2.1, "the_continuum": 2.0, "zero_point_energy": 13.9, "thermal_enthalpy": -6.5, "minus_T_times_entropy": 67.7}, "the_same_rise_by_the_structures'_B3LYP-D4_kJ_per_mol": 71.9}, "rates": [{"celsius": 25, "barrier_by_ωB97M-V_kJ_per_mol": 79.2, "log10_of_the_rate_per_second_with_1_mol_per_L_of_etchant": {"ωB97M-V": -1.1, "PBE0-D3(BJ)": -1.2, "r²SCAN-D4": -0.1, "LC-ωPBE-D3(BJ)": -1.2, "ωB97M-V in C-PCM": -2.6}, "log10_of_the_dilute_rate_constant_from_the_separate_reactants_by_ωB97M-V_L_per_mol_s": -1.1}, {"celsius": 80, "barrier_by_ωB97M-V_kJ_per_mol": 91.7, "log10_of_the_rate_per_second_with_1_mol_per_L_of_etchant": {"ωB97M-V": -0.7, "PBE0-D3(BJ)": -0.3, "r²SCAN-D4": 0.6, "LC-ωPBE-D3(BJ)": -0.8, "ωB97M-V in C-PCM": -2.0}}], "another_path": {"mechanism": "associative: the centre takes a new group, and the bond breaks afterwards", "points": ["the reactants' complex", "saddle 1", "intermediate 1", {"point": "saddle 3", "what": "Between the two ends of its descents, H28 moves from O13 to O5.", "unstable_mode_per_cm": "373i", "that_mode_mostly_changes": ["O13–H28", "O5–H28"], "free_energy_at_25_C_kJ_per_mol": {"ωB97M-V": 74.4, "PBE0-D3(BJ)": 71.8, "r²SCAN-D4": 65.1, "LC-ωPBE-D3(BJ)": 74.2, "ωB97M-V in C-PCM": 78.9}, "energy_without_thermal_terms_by_ωB97M-V_kJ_per_mol": 8.5, "centre": "Si2", "centre's_charge": 1.86, "centre's_neighbours": [{"atoms": "Si2–O5", "group": "OH(Si), which leaves", "length_ang": 1.855, "bond_order": 0.43, "charge": -0.89, "hydrogen_bonds_accepted": 0}, {"atoms": "Si2–O1", "group": "OH", "length_ang": 1.664, "bond_order": 0.71, "charge": -0.91, "hydrogen_bonds_accepted": 1, "angle_from_the_leaving_atom": 89}, {"atoms": "Si2–O3", "group": "OH", "length_ang": 1.665, "bond_order": 0.7, "charge": -0.9, "hydrogen_bonds_accepted": 0, "angle_from_the_leaving_atom": 86}, {"atoms": "Si2–O4", "group": "OH", "length_ang": 1.652, "bond_order": 0.74, "charge": -0.93, "hydrogen_bonds_accepted": 0, "angle_from_the_leaving_atom": 93}, {"atoms": "Si2–O10", "group": "O(C)", "length_ang": 1.846, "bond_order": 0.47, "charge": -0.65, "hydrogen_bonds_accepted": 0, "angle_from_the_leaving_atom": 175}], "other_changing_bonds": [{"atoms": "O5–H28", "length_ang": 1.155, "bond_order": 0.47}, {"atoms": "O13–H28", "length_ang": 1.267, "bond_order": 0.36}]}, {"point": "intermediate 2", "what": "an adduct", "molecules": "Si₂C₂H₁₀O₆ + 3 H₂O", "free_energy_at_25_C_kJ_per_mol": {"ωB97M-V": 73.7, "PBE0-D3(BJ)": 72.9, "r²SCAN-D4": 68.4, "LC-ωPBE-D3(BJ)": 73.1, "ωB97M-V in C-PCM": 72.8}, "energy_without_thermal_terms_by_ωB97M-V_kJ_per_mol": 6.7, "centre": "Si2", "centre's_charge": 1.88, "centre's_neighbours": [{"atoms": "Si2–O5", "group": "OH(Si), which leaves", "length_ang": 1.862, "bond_order": 0.4, "charge": -0.85, "hydrogen_bonds_accepted": 0}, {"atoms": "Si2–O1", "group": "OH", "length_ang": 1.657, "bond_order": 0.72, "charge": -0.9, "hydrogen_bonds_accepted": 1, "angle_from_the_leaving_atom": 89}, {"atoms": "Si2–O3", "group": "OH", "length_ang": 1.659, "bond_order": 0.71, "charge": -0.9, "hydrogen_bonds_accepted": 0, "angle_from_the_leaving_atom": 85}, {"atoms": "Si2–O4", "group": "OH", "length_ang": 1.659, "bond_order": 0.72, "charge": -0.92, "hydrogen_bonds_accepted": 0, "angle_from_the_leaving_atom": 88}, {"atoms": "Si2–O10", "group": "O(C)", "length_ang": 1.83, "bond_order": 0.48, "charge": -0.66, "hydrogen_bonds_accepted": 0, "angle_from_the_leaving_atom": 176}]}, {"point": "saddle 4", "what": "Between the two ends of its descents, Si2–O5 breaks.", "unstable_mode_per_cm": "136i", "that_mode_mostly_changes": ["Si2–O5"], "free_energy_at_25_C_kJ_per_mol": {"ωB97M-V": 79.4, "PBE0-D3(BJ)": 83.6, "r²SCAN-D4": 78.0, "LC-ωPBE-D3(BJ)": 85.7, "ωB97M-V in C-PCM": 78.8}, "energy_without_thermal_terms_by_ωB97M-V_kJ_per_mol": 11.5, "centre": "Si2", "centre's_charge": 1.9, "centre's_neighbours": [{"atoms": "Si2–O5", "group": "OH(Si), which leaves", "length_ang": 2.324, "bond_order": 0.19, "charge": -0.87, "hydrogen_bonds_accepted": 0}, {"atoms": "Si2–O1", "group": "OH", "length_ang": 1.619, "bond_order": 0.8, "charge": -0.92, "hydrogen_bonds_accepted": 0, "angle_from_the_leaving_atom": 86}, {"atoms": "Si2–O3", "group": "OH", "length_ang": 1.646, "bond_order": 0.73, "charge": -0.9, "hydrogen_bonds_accepted": 1, "angle_from_the_leaving_atom": 81}, {"atoms": "Si2–O4", "group": "OH", "length_ang": 1.644, "bond_order": 0.73, "charge": -0.9, "hydrogen_bonds_accepted": 0, "angle_from_the_leaving_atom": 77}, {"atoms": "Si2–O7", "group": "O(C)", "length_ang": 1.74, "bond_order": 0.56, "charge": -0.67, "hydrogen_bonds_accepted": 0, "angle_from_the_leaving_atom": 175}]}, "the products' complex"], "barrier_at_25_C_kJ_per_mol": {"ωB97M-V": 79.4, "PBE0-D3(BJ)": 83.6, "r²SCAN-D4": 78.0, "LC-ωPBE-D3(BJ)": 85.7, "ωB97M-V in C-PCM": 88.0}}, "net_reaction": {"about": "That bond's reaction with the neutral reagent, between separate molecules in the continuum with no explicit water, each at 1 mol/L but for water, which is pure. Against eight measured equilibria, ωB97M-V's net reactions are 28 kJ/mol (109%) too favourable for the four in which HF replaces a borate's OH, and 6 (47%) off on average for the rest.", "smiles": "CC(=O)O + O[Si](O)(O)O[SiH3] >> CC(=O)O[Si](O)(O)O + O[SiH3]", "free_energy_at_25_C_kJ_per_mol": {"ωB97M-V": 28.0, "PBE0-D3(BJ)": 29.9, "r²SCAN-D4": 28.5, "LC-ωPBE-D3(BJ)": 30.6, "CCSD(T)": 29.7, "ωB97M-V in C-PCM": 28.7}, "energy_without_thermal_terms_by_ωB97M-V_kJ_per_mol": 27.3}, "starts_in_the_search": 9203, "series": ["Si–OSiH₃, with OH or F on the centre, in which what changes is the number of F groups on the centre", "Si–OSiH₃, with OH or OSiH₃ on the centre, in which what changes is the number of OSiH₃ groups on the centre", "Si(OH)₂–OSiH₃, with OH or O⁻ on the centre, in which what changes is the number of O⁻ groups on the centre", "Si(OH)₃ bound to another Si through O, in which what changes is the group that leaves", "Si–OSiH₃, with OH or CH₃ on the centre, in which what changes is the number of CH₃ groups on the centre", "Si–OSiH₃, with OH or H on the centre, in which what changes is the number of H groups on the centre", "Si–OSiH₃, with OH or NH₂ on the centre, in which what changes is the number of NH₂ groups on the centre", "Si(OH)₃ bound to SiH₃ through a bridge, in which what changes is the bridge", "Si(OH)₃–OSiH₃ with each etchant"], "structures_ang": {"the separate cluster": ["O -1.291 1.929 0.038", "Si -0.788 0.436 0.470", "O 0.247 0.451 1.739", "O -2.203 -0.311 0.795", "O 0.019 -0.307 -0.720", "Si 1.414 -0.958 -1.309", "H -0.630 2.605 -0.171", "H -0.037 0.858 2.571", "H -2.192 -1.245 1.052", "H 2.207 0.100 -1.977", "H 2.203 -1.549 -0.201", "H 1.050 -2.008 -2.287"], "the reactants' complex": ["O -1.878 -0.373 1.412", "Si -1.415 -1.265 0.127", "O 0.230 -1.194 0.105", "O -2.030 -0.774 -1.297", "O -1.966 -2.776 0.338", "Si -2.199 -4.049 1.355", "O 1.564 0.954 0.867", "C 0.932 1.862 1.598", "C 1.750 3.087 1.868", "O -0.216 1.701 2.005", "O -1.075 1.539 -2.251", "O 1.536 -1.385 -2.189", "O 1.673 1.364 -1.986", "H -1.295 0.387 1.658", "H 0.700 -1.359 -0.766", "H -1.698 0.094 -1.657", "H -2.923 -3.602 2.569", "H -0.891 -4.629 1.746", "H -3.002 -5.064 0.636", "H 1.000 0.140 0.673", "H 2.048 3.541 0.910", "H 1.181 3.807 2.467", "H 2.672 2.800 2.396", "H -1.382 2.300 -1.735", "H -0.093 1.550 -2.167", "H 1.651 -0.411 -2.289", "H 0.973 -1.654 -2.931", "H 1.870 1.434 -1.032", "H 2.284 1.972 -2.431"], "saddle 1": ["O 0.175 -2.251 -0.956", "Si 0.196 -0.732 -0.314", "O -0.582 -0.437 1.103", "O 0.418 0.558 -1.339", "O 1.785 -0.793 0.280", "Si 2.944 -1.978 0.214", "O -3.101 -0.313 0.527", "C -2.977 -0.499 -0.714", "C -4.201 -0.533 -1.600", "O -1.846 -0.673 -1.281", "O 0.336 1.399 2.885", "O 1.942 2.742 -0.653", "O 2.452 1.460 1.486", "H -0.652 -2.489 -1.400", "H 1.349 2.028 -0.999", "H -1.584 -0.366 1.020", "H 3.292 -2.303 -1.189", "H 2.492 -3.202 0.914", "H 4.134 -1.426 0.903", "H -0.386 0.794 -1.827", "H -5.112 -0.293 -1.038", "H -4.296 -1.539 -2.040", "H -4.076 0.177 -2.432", "H -0.218 2.194 2.838", "H 1.639 1.561 2.122", "H 1.379 3.526 -0.557", "H -0.096 0.734 2.287", "H 2.301 0.553 1.070", "H 2.295 2.102 0.691"], "intermediate 1": ["O 0.122 -2.310 -0.741", "Si 0.023 -0.703 -0.319", "O -0.541 -0.246 1.178", "O 0.306 0.487 -1.471", "O 1.690 -0.688 0.195", "Si 2.792 -1.918 0.265", "O -3.105 -0.148 0.673", "C -2.948 -0.498 -0.515", "C -4.120 -0.645 -1.450", "O -1.791 -0.758 -1.032", "O 0.532 1.673 2.735", "O 1.715 2.780 -1.043", "O 2.467 1.594 1.087", "H -0.689 -2.691 -1.106", "H 1.093 3.515 -0.920", "H -1.531 -0.151 1.203", "H 3.100 -2.465 -1.078", "H 2.341 -3.014 1.156", "H 4.029 -1.324 0.831", "H -0.481 0.704 -1.993", "H -5.066 -0.431 -0.938", "H -4.136 -1.667 -1.858", "H -3.992 0.044 -2.300", "H 0.742 1.326 3.616", "H 1.763 1.742 1.827", "H 1.157 1.997 -1.285", "H 0.084 0.929 2.249", "H 2.229 0.660 0.735", "H 2.219 2.207 0.300"], "saddle 2": ["O 1.226 -1.332 0.412", "Si 0.967 -0.105 -0.645", "O -0.116 1.083 -0.321", "O 1.246 -0.427 -2.229", "O -0.923 -1.319 -1.089", "Si -1.430 -1.954 -2.538", "O 2.018 1.256 1.873", "C 2.725 1.338 0.873", "C 4.040 2.057 0.842", "O 2.391 0.795 -0.290", "O -2.291 -1.080 1.072", "O -4.049 0.884 0.261", "O -0.516 0.237 2.761", "H 0.601 -2.070 0.363", "H -1.048 0.896 -0.500", "H 2.074 -0.092 -2.604", "H -0.449 -2.955 -3.012", "H -2.744 -2.606 -2.316", "H -1.577 -0.881 -3.548", "H -4.266 0.752 -0.676", "H 3.996 2.858 0.086", "H 4.830 1.357 0.529", "H 4.277 2.480 1.825", "H -1.529 -1.299 -0.265", "H -2.960 -0.391 0.845", "H -4.909 0.910 0.708", "H 0.334 0.530 2.369", "H -1.656 -0.633 1.682", "H -0.263 -0.289 3.534"], "the products' complex": ["O 1.609 0.981 2.382", "Si 0.069 0.564 2.153", "O -0.838 1.159 3.366", "O -0.256 -1.018 2.082", "O -0.030 -2.062 -0.348", "Si -1.296 -2.558 -1.297", "O -1.434 1.700 -1.195", "C -1.485 1.304 -0.039", "C -2.754 0.880 0.636", "O -0.355 1.248 0.671", "O 1.989 -0.720 -1.412", "O 1.062 1.599 -2.386", "O 3.474 0.145 0.713", "H 2.324 0.685 1.742", "H -0.651 2.045 3.708", "H -0.178 -1.470 1.197", "H -0.846 -3.567 -2.289", "H -1.902 -1.412 -2.019", "H -2.290 -3.158 -0.379", "H 0.167 1.700 -1.982", "H -3.601 0.981 -0.052", "H -2.918 1.495 1.534", "H -2.665 -0.166 0.967", "H 2.467 -1.202 -2.104", "H 0.737 -1.581 -0.776", "H 0.912 1.619 -3.343", "H 1.652 0.117 -1.841", "H 2.998 -0.178 -0.093", "H 4.037 0.870 0.402"], "saddle 3": ["O -0.942 0.428 1.109", "Si -0.361 -0.613 -0.051", "O -0.444 -2.262 0.165", "O 0.351 0.037 -1.392", "O 1.246 -0.713 0.871", "Si 1.940 -2.081 1.556", "O -3.327 0.740 0.048", "C -3.090 -0.079 -0.857", "C -4.124 -0.450 -1.885", "O -1.947 -0.682 -0.993", "O 0.348 2.809 1.554", "O 2.977 1.080 -1.598", "O 2.504 1.348 1.048", "H -1.876 0.700 0.913", "H 3.003 1.797 -2.251", "H -1.230 -2.693 -0.198", "H 2.288 -3.082 0.526", "H 1.066 -2.663 2.594", "H 3.185 -1.580 2.187", "H 1.300 0.271 -1.373", "H -5.067 0.079 -1.705", "H -4.291 -1.538 -1.856", "H -3.741 -0.205 -2.888", "H -0.185 1.980 1.462", "H 1.806 2.037 1.245", "H 3.744 0.521 -1.802", "H 0.247 3.078 2.480", "H 1.844 0.268 0.987", "H 2.778 1.468 0.104"], "intermediate 2": ["O -0.766 0.276 0.448", "Si -0.110 -0.439 -0.895", "O 0.237 -2.062 -0.899", "O 0.408 0.527 -2.140", "O 1.573 -0.231 -0.125", "Si 2.634 -1.438 0.405", "O -3.258 0.176 -0.392", "C -2.944 -0.428 -1.429", "C -3.961 -0.858 -2.448", "O -1.712 -0.743 -1.726", "O 2.002 2.273 2.917", "O 0.304 0.160 2.952", "O 2.237 2.138 0.267", "H -1.749 0.368 0.381", "H -0.428 0.204 3.585", "H -0.459 -2.648 -1.227", "H 3.139 -2.216 -0.743", "H 1.975 -2.300 1.403", "H 3.742 -0.683 1.033", "H -0.264 0.703 -2.815", "H -3.892 -1.947 -2.595", "H -3.727 -0.383 -3.414", "H -4.975 -0.583 -2.133", "H 1.538 3.065 3.226", "H 2.202 2.272 1.259", "H -0.122 0.189 2.059", "H 1.347 1.531 3.013", "H 1.872 0.775 0.030", "H 3.157 2.302 0.005"], "saddle 4": ["O -0.600 0.539 1.241", "Si 0.733 0.075 0.446", "O 0.604 -1.183 -0.608", "O 1.889 1.198 0.121", "O -0.157 1.223 -1.369", "Si 0.255 2.804 -1.703", "O 1.505 -0.697 1.800", "C 2.014 -1.907 1.948", "C 2.649 -2.139 3.286", "O 1.964 -2.762 1.062", "O -1.855 -2.142 -1.450", "O -2.582 0.367 -2.065", "O -2.754 1.830 0.263", "H -1.344 1.043 0.821", "H -0.955 -1.855 -1.168", "H 1.068 -1.977 -0.244", "H 0.250 3.625 -0.472", "H 1.586 2.857 -2.346", "H -0.766 3.330 -2.643", "H 2.606 1.274 0.769", "H 3.050 -3.157 3.356", "H 1.901 -1.970 4.075", "H 3.454 -1.403 3.436", "H -1.706 -2.754 -2.188", "H -2.886 0.499 -2.976", "H -2.438 -0.610 -1.945", "H -1.045 0.907 -1.699", "H -2.918 1.342 -0.574", "H -3.520 1.641 0.826"]}, "run_times": ["search by a learned potential (OrbMol-v2) plus a model of solvation (29 atoms): 1,017 s on 32 vCPUs (AMD EPYC).", "convergence of saddles, with the descents to their ends, by B3LYP-D4 in C-PCM water, in PySCF, 4 runs (29 atoms): 707 to 1,637 s each on 8 vCPUs (AMD EPYC, Intel Xeon).", "relaxation of the lowest candidates by B3LYP-D4 in C-PCM water, in PySCF, 5 runs (29 atoms): 49 to 616 s each on 8 vCPUs (AMD EPYC, Intel Xeon).", "vibrations by B3LYP-D4 in C-PCM water, in PySCF, 8 runs (29 atoms): 466 to 1,071 s each on 32 vCPUs (AMD EPYC, Intel Xeon).", "def2-TZVPD single points in PySCF, in four functionals in SMD water, and in ωB97M-V also in C-PCM and a vacuum, 9 runs (29 atoms): 638 to 1,076 s each on 8 vCPUs (AMD EPYC, Intel Xeon).", "search by a learned potential (OrbMol-v2) plus a model of solvation, 3 runs (12 to 17 atoms): 74 to 685 s each on 16 vCPUs (AMD EPYC).", "relaxation of the lowest candidates by B3LYP-D4 in C-PCM water, in PySCF, 5 runs (6 to 17 atoms): 17 to 272 s each on 4 vCPUs (AMD EPYC).", "vibrations by B3LYP-D4 in C-PCM water, in PySCF, 3 runs (6 to 12 atoms): 21 to 177 s each on 4 vCPUs (AMD EPYC).", "vibrations by B3LYP-D4 in C-PCM water, in PySCF, 2 runs (14 to 17 atoms): 131 to 160 s each on 16 vCPUs (AMD EPYC).", "search by a learned potential (OrbMol-v2) plus a model of solvation, 2 runs (6 to 8 atoms): 18 to 22 s each on 4 vCPUs (AMD EPYC).", "def2-TZVPD single points in PySCF, in four functionals in SMD water, and in ωB97M-V also in C-PCM and a vacuum, 5 runs (6 to 17 atoms): 39 to 193 s each on 4 vCPUs (AMD EPYC, Intel Xeon)."]}